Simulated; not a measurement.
{"formula": "Hf4FeSi", "space_group": "P4/mcc", "property": "orbital make-up of the electronic states", "method": {"name": "r²SCAN, with Löwdin's projections of the states", "program": "our DFT code", "known_error": "In our tests on 61 crystals, our DFT code and VASP agreed within 0.05 eV on a centre and 1 point on a share nine times in ten, but another choice of orbitals often changes a share by 10 to 60% of itself, and typically moves a centre by 0.1 eV, or by 0.3 for an early metal's d and 0.7 for a metal's p."}, "notes": ["Our DFT code projects the states on free atoms' orbitals, made orthogonal by Löwdin's method, and our own script averages over energy, so counts and shares are approximate.", "A shell's centre is the mean energy of the middle 80% of its filled states, over all its element's atoms, and its marks are the means around their 10% and 90% points. Its count includes its share of the bonds, so a formally empty shell has one too.", "Energies are from the Fermi level, and states are counted down to −12 eV, or −17 for Hf 5d and Si 3p. A shell may have gaps between its marks, so its centre is a mean and needn't be a level. Weight in a distant band can pull a mark far out, and the centre too.", "Densities of states are of both spins, and are converged to about 5%, except beside narrow peaks and in dips. Those at the Fermi level are averaged over about 0.1 eV, so beside a steep edge they take in its tail.", "The rest of the states lies in shells that aren't named, such as most elements' outer s, or in no orbital, as between the atoms. Most metals' empty p shells aren't projected on, so their neighbours' counts and shares take in part of that weight.", "These states are calculated without spin–orbit coupling, which would split Hf 5d.", "The remaining notes are on the crystal's structure and ground state.", "r²SCAN puts the magnetic metals Cr, Fe and Co too low in energy beside many of their compounds, so one that has been made can seem unstable, most of all where that element is among its competing phases.", "r²SCAN can give a metal moments that are too large, or that the real one lacks, and can choose the wrong order."], "structure": {"cell": {"a": 6.538, "c": 5.181}, "sites": [["Hf", "8m", 0.1566, 0.3363, 0], ["Fe", "2a", 0, 0, 0.25], ["Si", "2c", 0.5, 0.5, 0.25]], "relaxed_in": "r²SCAN", "starting_structure": "a calculated one from the Alexandria database"}, "values": {"filled_shells": {"Hf 5d": {"electrons_per_atom": 3.1, "centre_eV": -1.72, "lower_mark_eV": -4.4, "upper_mark_eV": -0.3}, "Fe 3d": {"electrons_per_atom": 6.8, "centre_eV": -2.33, "lower_mark_eV": -3.6, "upper_mark_eV": -0.7}, "Si 3p": {"electrons_per_atom": 3.0, "centre_eV": -3.33, "lower_mark_eV": -6.9, "upper_mark_eV": -1.2}}, "states_at_the_fermi_level_per_eV_per_atom": 0.56, "mean_states_per_eV_per_atom_in_ranges_from_the_fermi_level": {"−1.5 to 0 eV": 1.01, "−0.3 to 0 eV": 0.83, "0 to 0.3 eV": 0.65, "0 to 1.5 eV": 0.78}, "shares_at_the_fermi_level_percent": {"Hf 5d": 68, "Fe 3d": 16, "Si 3p": 4, "the rest": 12}, "states_at_the_fermi_level_per_eV_per_atom_of_its_element": {"Hf 5d": 0.57, "Fe 3d": 0.55, "Si 3p": 0.12}}, "ground_state": {"method": "r²SCAN", "program": "our DFT code", "energy_above_hull_meV_per_atom": 84, "magnetic_order": "ferromagnetic"}, "notes_on_the_results": {"notes": ["Within 1.5 eV of the Fermi level the density of states, per eV and atom and averaged over about 0.1 eV, is highest (1.22) at −0.35 eV. It stays above half of that from −2.38 to −0.08 eV, which reaches beyond those 1.5 eV. Within 1.5 eV of the Fermi level it is lowest (0.54) at +0.90 eV."]}, "run_times": {"this_property": ["Our DFT code, r²SCAN single point with density of states (12 atoms, 252 k-points, 1,300-point k-mesh for the density of states, spin-polarised): 2.0 min on 16 vCPUs (Intel Xeon)."]}}